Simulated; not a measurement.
{"formula": "C24H22N2O22V2", "space_group": "P-1", "property": "electric field gradients and quadrupole couplings", "method": {"name": "r²SCAN+rVV10", "program": "dft", "known_error": "In our tests on 74 crystals, none a known magnet or with a U, 83 quadrupole couplings lay typically 10% from the measured ones, but small ones can be far off, and in four salts with nearly degenerate d orbitals Fe's Mössbauer splittings were mostly 1.6 to 3 times too large."}, "notes": ["The gradients are for atoms at rest. Vzz is the tensor's principal value of largest size. A coupling is the size of eQVzz/h, for the isotope's tabulated quadrupole moment Q (Stone, IAEA, INDC(NDS)-0833, 2021). A site's number counts its element's sites in the structure's order.", "The gradients are those of the magnetic state, whose order, uneven filling of the orbitals or slight distortion can give a site a gradient or an asymmetry that the structure's symmetry forbids. Where it makes a site's atoms differ, the largest is given. An NQR line leaves out the hyperfine field of that order, which would split it.", "Our tests had no ²H, and no ¹⁴N in a molecule. Where water or a CH₃, NH₃ or NH₄ group turns, a measured coupling is an average, and can be far smaller.", "The remaining notes are on the crystal's structure and ground state.", "Without a U, the gap in r²SCAN+rVV10 of a compound with moments on an open d shell can be several times too narrow.", "r²SCAN+rVV10 can choose the wrong magnetic order, or give one to a crystal that really has none."], "caution": "Some of these results are doubtful; see the notes after them.", "values": {"sites": {"N": {"Vzz_1e21_V_per_m2": -5.85, "asymmetry": 0.2, "isotope": "14N", "quadrupole_coupling_size_MHz": 2.89, "highest_NQR_line_MHz": 2.32}, "H1": {"Vzz_1e21_V_per_m2": 2.84, "asymmetry": 0.07, "isotope": "2H", "quadrupole_coupling_size_MHz": 0.196, "highest_NQR_line_MHz": 0.151}, "H2": {"Vzz_1e21_V_per_m2": 2.8, "asymmetry": 0.04, "isotope": "2H", "quadrupole_coupling_size_MHz": 0.194, "highest_NQR_line_MHz": 0.147}, "H3": {"Vzz_1e21_V_per_m2": 3.09, "asymmetry": 0.15, "isotope": "2H", "quadrupole_coupling_size_MHz": 0.214, "highest_NQR_line_MHz": 0.168}, "H4": {"Vzz_1e21_V_per_m2": 2.84, "asymmetry": 0.04, "isotope": "2H", "quadrupole_coupling_size_MHz": 0.196, "highest_NQR_line_MHz": 0.149}, "H5": {"Vzz_1e21_V_per_m2": 3.3, "asymmetry": 0.13, "isotope": "2H", "quadrupole_coupling_size_MHz": 0.228, "highest_NQR_line_MHz": 0.179}, "H6": {"Vzz_1e21_V_per_m2": 2.05, "asymmetry": 0.08, "isotope": "2H", "quadrupole_coupling_size_MHz": 0.141, "highest_NQR_line_MHz": 0.109}, "H7": {"Vzz_1e21_V_per_m2": 2.78, "asymmetry": 0.04, "isotope": "2H", "quadrupole_coupling_size_MHz": 0.192, "highest_NQR_line_MHz": 0.146}, "H8": {"Vzz_1e21_V_per_m2": 2.56, "asymmetry": 0.13, "isotope": "2H", "quadrupole_coupling_size_MHz": 0.177, "highest_NQR_line_MHz": 0.139}, "H9": {"Vzz_1e21_V_per_m2": 3.86, "asymmetry": 0.13, "isotope": "2H", "quadrupole_coupling_size_MHz": 0.267, "highest_NQR_line_MHz": 0.209}, "H10": {"Vzz_1e21_V_per_m2": 3.33, "asymmetry": 0.11, "isotope": "2H", "quadrupole_coupling_size_MHz": 0.23, "highest_NQR_line_MHz": 0.179}, "H11": {"Vzz_1e21_V_per_m2": 3.83, "asymmetry": 0.11, "isotope": "2H", "quadrupole_coupling_size_MHz": 0.264, "highest_NQR_line_MHz": 0.206}, "V": {"Vzz_1e21_V_per_m2": -7.72, "asymmetry": 0.14, "Vzz_axis": "towards a neighbouring O", "isotope": "51V", "quadrupole_coupling_size_MHz": 9.7, "highest_NQR_line_MHz": 2.08}, "C1": {"Vzz_1e21_V_per_m2": 2.32, "asymmetry": 0.95}, "C2": {"Vzz_1e21_V_per_m2": 3.14, "asymmetry": 0.09}, "C3": {"Vzz_1e21_V_per_m2": 3.45, "asymmetry": 0.16}, "C4": {"Vzz_1e21_V_per_m2": 2.39, "asymmetry": 0.93}, "C5": {"Vzz_1e21_V_per_m2": 2.51, "asymmetry": 0.39}, "C6": {"Vzz_1e21_V_per_m2": 3.39, "asymmetry": 0.12}, "C7": {"Vzz_1e21_V_per_m2": 3.35, "asymmetry": 0.5}, "C8": {"Vzz_1e21_V_per_m2": 2.33, "asymmetry": 0.38}, "C9": {"Vzz_1e21_V_per_m2": 4.0, "asymmetry": 0.13}, "C10": {"Vzz_1e21_V_per_m2": 3.31, "asymmetry": 0.53}, "C11": {"Vzz_1e21_V_per_m2": 3.66, "asymmetry": 0.62}, "C12": {"Vzz_1e21_V_per_m2": 3.52, "asymmetry": 0.4}, "O1": {"Vzz_1e21_V_per_m2": -13.9, "asymmetry": 0.31, "isotope": "17O", "quadrupole_coupling_size_MHz": 8.59, "highest_NQR_line_MHz": 2.53}, "O2": {"Vzz_1e21_V_per_m2": -12.7, "asymmetry": 0.33, "isotope": "17O", "quadrupole_coupling_size_MHz": 7.86, "highest_NQR_line_MHz": 2.31}, "O3": {"Vzz_1e21_V_per_m2": 12.3, "asymmetry": 0.09, "isotope": "17O", "quadrupole_coupling_size_MHz": 7.64, "highest_NQR_line_MHz": 2.29}, "O4": {"Vzz_1e21_V_per_m2": -13.4, "asymmetry": 0.67, "isotope": "17O", "quadrupole_coupling_size_MHz": 8.31, "highest_NQR_line_MHz": 2.32}, "O5": {"Vzz_1e21_V_per_m2": 10.3, "asymmetry": 0.64, "isotope": "17O", "quadrupole_coupling_size_MHz": 6.4, "highest_NQR_line_MHz": 1.79}, "O6": {"Vzz_1e21_V_per_m2": 10.5, "asymmetry": 0.66, "isotope": "17O", "quadrupole_coupling_size_MHz": 6.51, "highest_NQR_line_MHz": 1.82}, "O7": {"Vzz_1e21_V_per_m2": -13.5, "asymmetry": 0.23, "isotope": "17O", "quadrupole_coupling_size_MHz": 8.38, "highest_NQR_line_MHz": 2.49}, "O8": {"Vzz_1e21_V_per_m2": 8.6, "asymmetry": 0.79, "isotope": "17O", "quadrupole_coupling_size_MHz": 5.32, "highest_NQR_line_MHz": 1.46}, "O9": {"Vzz_1e21_V_per_m2": -14.6, "asymmetry": 0.69, "isotope": "17O", "quadrupole_coupling_size_MHz": 9.07, "highest_NQR_line_MHz": 2.52}, "O10": {"Vzz_1e21_V_per_m2": -8.21, "asymmetry": 0.89, "isotope": "17O", "quadrupole_coupling_size_MHz": 5.08, "highest_NQR_line_MHz": 1.37}, "O11": {"Vzz_1e21_V_per_m2": -11.7, "asymmetry": 0.71, "isotope": "17O", "quadrupole_coupling_size_MHz": 7.24, "highest_NQR_line_MHz": 2.01}}}, "structure": {"cell": {"a": 7.885, "b": 9.644, "c": 9.775, "alpha": 101.72, "beta": 108.77, "gamma": 91.39}, "sites": [["N", "2i", 0.1321, 0.2212, 0.4145], ["H", "2i", 0.087, 0.758, 0.0979], ["H", "2i", 0.1233, 0.0846, 0.7643], ["H", "2i", 0.1299, 0.3692, 0.7145], ["H", "2i", 0.2239, 0.653, 0.8019], ["H", "2i", 0.3001, 0.3222, 0.8372], ["H", "2i", 0.3084, 0.1301, 0.157], ["H", "2i", 0.3279, 0.9134, 0.8812], ["H", "2i", 0.3571, 0.7789, 0.5033], ["H", "2i", 0.3807, 0.9063, 0.1691], ["H", "2i", 0.4075, 0.6323, 0.5465], ["H", "2i", 0.5002, 0.0185, 0.2973], ["V", "2i", 0.3749, 0.2956, 0.5856], ["C", "2i", 0.0277, 0.3129, 0.3512], ["C", "2i", 0.0481, 0.6453, 0.0514], ["C", "2i", 0.0843, 0.9711, 0.7358], ["C", "2i", 0.0797, 0.0824, 0.3725], ["C", "2i", 0.1275, 0.4029, 0.038], ["C", "2i", 0.1401, 0.7307, 0.7553], ["C", "2i", 0.1199, 0.4596, 0.4065], ["C", "2i", 0.1749, 0.5496, 0.0899], ["C", "2i", 0.1966, 0.8756, 0.7995], ["C", "2i", 0.2171, -0.0004, 0.456], ["C", "2i", 0.261, 0.2947, 0.0658], ["C", "2i", 0.3511, 0.6057, 0.2015], ["O", "2i", 0.0575, 0.5626, 0.3585], ["O", "2i", 0.1946, 0.8688, 0.4311], ["O", "2i", 0.2217, 0.2069, 0.1389], ["O", "2i", 0.2345, 0.3127, 0.7311], ["O", "2i", 0.274, 0.4664, 0.5085], ["O", "2i", 0.3545, 0.079, 0.553], ["O", "2i", 0.3833, 0.2867, 1.0134], ["O", "2i", 0.4072, 0.7367, 0.2335], ["O", "2i", 0.4203, 0.0073, 0.1956], ["O", "2i", 0.4473, 0.5265, 0.2762], ["O", "2i", 0.4614, 0.7241, 0.5435]], "relaxed_in": "r²SCAN+rVV10", "starting_structure": "a measured one from the Crystallography Open Database"}, "ground_state": {"method": "r²SCAN+rVV10", "program": "dft", "energy_above_hull_meV_per_atom": 129, "magnetic_order": "antiferromagnetic", "kind_of_order_is_decided_in_this_method": false}, "notes_on_the_results": {"notes": ["By Löwdin's projections, V's d orbitals hold 3.25 electrons, and dxy + dx²−y² − (dxz + dyz)/2 − dz² is −0.56, with z along the axis of Vzz. These counts move charge from anions to cations, so they compare only between sites with like neighbours, and to about 0.03 electron. A positive imbalance makes Vzz more positive, but uneven p orbitals, which aren't counted, often outweigh it.", "Where the asymmetry is near 1, Vzz's sign and axis say little.", "The remaining notes are on the crystal's structure and ground state.", "Its volume ends 6% smaller than in the measured structure from which it began. The calculation leaves out thermal and zero-point expansion.", "The magnetic order is undecided, since the lowest states are too close to rank with confidence.", "The gap depends on the order: in r²SCAN+rVV10 and on the same k-points, another state, with a net moment of 2.0 μB per formula unit, has a gap that is 0.07 eV narrower."]}, "run_times": {"this_property": ["r²SCAN+rVV10 single point with electric field gradients (72 atoms, 60 k-points, spin-polarised): 7.4 min on 16 vCPUs (Intel Xeon).", "r²SCAN+rVV10 single point (72 atoms, 60 k-points, spin-polarised): 6.7 min on 16 vCPUs (Intel Xeon).", "Together these used 3.8 vCPU-hours."]}}